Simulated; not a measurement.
{"formula": "AgGaSe2", "space_group": "I-42d", "property": "piezoelectric response", "method": {"name": "r²SCAN, from the Berry phases and stresses of strained cells, the Born charges and the vibrations at Γ, at 0 K", "program": "dft", "known_error": "In our tests of r²SCAN on three crystals like wurtzite, d₃₃ was 2 to 20% from the measured one, and a soft crystal's coefficients, or those whose electrons' and atoms' parts largely cancel, can be much further off."}, "notes": ["The coefficients are the independent ones of one domain, in Voigt's notation, with x along a and y in the plane of a and b. e is for a held strain, and d for a free crystal.", "The remaining notes are on the crystal's structure and ground state.", "r²SCAN puts Cu's and Ag's filled d levels too high, so such a compound's gap is typically 0.6 to 1.1 eV too narrow, and can close."], "caution": "Some of these results are doubtful; see the notes after them.", "structure": {"cell": {"a": 6.016, "c": 10.995}, "sites": [["Ag", "4a", 0, 0, 0], ["Ga", "4b", 0, 0, 0.5], ["Se", "8d", 0.2823, 0.25, 0.125]], "relaxed_in": "r²SCAN", "starting_structure": "a measured one from the Crystallography Open Database"}, "values": {"largest_longitudinal_e_C_per_m2": 0.21, "largest_longitudinal_d_pC_per_N": 5.1, "largest_shear_d_pC_per_N": 13.1, "size_of_hydrostatic_d_pC_per_N": 0.0, "largest_longitudinal_g_mV_m_per_N": 52.5, "largest_thickness_coupling_k2_percent": 0.5, "largest_shear_thickness_coupling_k2_percent": null, "largest_clamped_film_e31f_C_per_m2": 0.29, "largest_harvesting_figure_GPa": 0.9, "e_C_per_m2": {"e14": 0.27, "e36": 0.0}, "d_pC_per_N": {"d14": 13.1, "d36": 0.0}, "elastic_constants_GPa": {"C11": 76.8, "C12": 50.5, "C13": 50.2, "C33": 66.8, "C44": 20.5, "C66": 27.1}}, "measured": ["Measured: C11 80.1 GPa (inelastic neutron scattering).", "Measured: C12 51.6 GPa (inelastic neutron scattering).", "Measured: C13 52.6 GPa (inelastic neutron scattering).", "Measured: C33 70.7 GPa (inelastic neutron scattering).", "Measured: C44 21.2 GPa (inelastic neutron scattering).", "Measured: C66 24.7 GPa (inelastic neutron scattering).", "Measured: piezoelectric coefficient d14 9 pC/N (single crystal).", "Measured: piezoelectric coefficient d36 3.7 pC/N (single crystal)."], "ground_state": {"method": "r²SCAN", "program": "dft", "energy_above_hull_meV_per_atom": 0, "magnetic_order": "none"}, "notes_on_the_results": {"notes": ["The longitudinal e is largest in size along (x, y, z) = (0.58, 0.58, 0.58), at +0.21 C/m². Of that, −0.72 comes from the electrons with the atoms held, and +0.93 from the atoms' shifts.", "A plate's most nearly longitudinal thickness vibration has a coupling k² of up to 0.5%, with the plate's normal along (x, y, z) = (0.57, 0.57, 0.59). Along it, the static permittivity with the cell held is 10.6, and the stiffness against stretching is 88 GPa. A shear thickness vibration's k² is too unsure to count as a result, since a small error in the forces would change it by more than a quarter.", "In a film that its substrate holds in the plane, the transverse coefficient e₃₁,f, which is the charge on its faces for a stretch in the plane, is up to 0.29 C/m² in size, with the film's normal along (x, y, z) = (0.53, 0.53, 0.66). The harvesting figure e₃₁,f²/ε is up to 0.9 GPa, with the normal along (x, y, z) = (0.53, 0.53, 0.66), where the film's relative permittivity is 10.7.", "In size, the largest longitudinal d is 5.1 pC/N, along (x, y, z) = (0.58, 0.58, 0.58). The largest voltage coefficient g of a plate with electrodes on its faces, which is d over the free crystal's permittivity, both along its normal, is 52.5 mV m/N, along (x, y, z) = (0.58, 0.58, 0.58). The largest shear coefficient of any cut is 13.1 pC/N in size, with the field along a, and the shear in the plane normal to the field. The crystal isn't polar, so an equal pressure on all sides gives no polarisation.", "Those oversensitive figures came out as follows: the shear k² 3.6%.", "The electrons' and the atoms' parts largely cancel, so e and the figures that follow from it are rough."]}, "run_times": {"this_property": ["r²SCAN DFPT Γ-point phonons, permittivity and Born charges with their ground state (8 atoms, 5×5×5 k-mesh, 10×10×10 k-mesh for the field's response in a reduced basis): 6.1 min on 16 vCPUs (AMD EPYC).", "r²SCAN single point with Berry-phase polarisation, 3 runs (8 atoms, 8×8×8 k-mesh): 99 s to 2.4 min each on 4 vCPUs (AMD EPYC), summing to 6.3 min.", "r²SCAN single point with Berry-phase polarisation, 2 runs (8 atoms, 8×8×8 k-mesh): 34 to 59 s each on 16 vCPUs (AMD EPYC).", "Together these used 2.5 vCPU-hours."]}}